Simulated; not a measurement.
{"formula": "Zr3Fe2Ir", "space_group": "P4/mmm", "property": "optical response and colour of a metal", "method": {"name": "r²SCAN", "program": "dft", "known_error": "In our tests on 21 metals, its reflectance near 633 nm missed the measured one by 4 percentage points in the median, but by 19 to 28 in copper, TiN and AuAl₂, and in an earlier test by 38 in VN."}, "notes": ["The spectrum is that of independent particles, without local fields or spin–orbit coupling. The free electrons' damping isn't calculated, but taken as 0.1 eV. The transitions between bands are smeared by 0.1 eV, and their lifetimes, which would smooth peaks and dips, are left out.", "A reflectance is a flat surface's at normal incidence, and the colour is that of its mirror reflection in daylight. They and ε are means over polarisations. The film is free-standing and has that mean ε, and the sunlight is AM1.5G. The sphere is far smaller than the wavelength, and a value for a range is a mean over photon energy.", "These are the figures of the magnetic order that is given, and can change much with that order. The plasma energy and colour can be far off if the moments are false.", "The lowest plasmon is taken as the first energy at which ε₁ rises through zero with an ε₂ under 2, or under 5 if that zero is sharp. The strongest peak of energy loss can lie far higher. Over 8 eV ε₁ often grazes zero, so the plasmon can be many eV wide, and another zero could have counted. Its energy hasn't been tested against measurement.", "The remaining notes are on the crystal's structure and ground state.", "r²SCAN puts the magnetic metals Cr, Fe and Co too low in energy beside many of their compounds, so one that has been made can seem unstable, most of all where that element is among its competing phases.", "r²SCAN can give a metal moments that are too large, or that the real one lacks, and can choose the wrong order."], "structure": {"cell": {"a": 3.223, "c": 9.765}, "sites": [["Zr", "1a", 0, 0, 0], ["Zr", "2g", 0, 0, 0.3251], ["Fe", "2h", 0.5, 0.5, 0.1691], ["Ir", "1d", 0.5, 0.5, 0.5]], "relaxed_in": "r²SCAN", "starting_structure": "a guess, made by putting other elements into a known structure and scaling its cell"}, "values": {"unscreened_plasma_energy_of_free_electrons_eV": 4.15, "least_unscreened_plasma_energy_over_polarisations_eV": 3.92, "polarisation_of_plasmon_and_onset": "none, as they are those of the mean ε", "lowest_plasmon_eV": 13.24, "interband_onset_eV": null, "reflectance_percent": {"450 nm": 49, "550 nm": 52, "633 nm": 55, "650 nm": 55}, "permittivity_at_633_nm": {"ε1": 0.74, "ε2": 22}, "interband_ε2": {"0.5 eV": 49, "0.75 eV": 41, "1 eV": 35, "1.25 eV": 31, "1.5 eV": 29, "2 eV": 21, "3 eV": 17, "5 eV": 14}, "colour_CIELAB": {"L*": 77, "a*": 1, "b*": 3, "C*": 3}, "sunlight_absorbed_by_an_opaque_piece_percent": 43, "daylight_through_a_10_nm_film_percent": 22, "width_of_hyperbolic_range_eV": 0.0, "absorption_of_a_small_sphere_in_water_um2_per_um3": {"400 to 700 nm": 13, "700 to 1350 nm": 4.6}, "mean_interband_ε2_from_800_to_2500_nm": 36}, "ground_state": {"method": "r²SCAN", "program": "dft", "energy_above_hull_meV_per_atom": 128, "magnetic_order": "ferrimagnetic"}, "notes_on_the_results": {"notes": ["The free electrons' plasma energy is 4.15 eV (4.3 across c and 3.9 along c). The mean ε₁ first rises through zero at 1.07 eV, but with an ε₂ of 34 that is too damped to count as a plasmon. The lowest zero that is sharp, or has little loss, is the plasmon at 13.24 eV.", "The mean ε₂ of the transitions between bands is already over 1 at 0.3 eV, the lowest energy that is looked at, so no onset is given. A clear window, in which it stays under 1 just above the plasmon, is looked for only where the plasmon lies under 5 eV.", "The absorption of a small sphere of it in water has no strong, clear peak between 0.5 and 5 eV, but rises to 39 μm² per μm³ by 5 eV. The sphere's plasmon needs ε₁ near −3.5 and a small ε₂.", "From 3.84 eV to 4.34 eV, ε₁ is negative for one polarisation and positive for another, and that is the widest of several such stretches. But to count as hyperbolic it has to be larger in size than ε₂ in both, and no such range is 0.05 eV wide. Within that stretch it comes nearest at 4.08 eV, where ε is −0.69 + 14i across c and 0.68 + 14i along c."]}, "run_times": {"this_property": ["r²SCAN single point with independent-particle optics (6 atoms, 968 k-points, 484-point k-mesh for the optics, 106 bands, k·p interpolation between the k-points, spin-polarised): 2.2 min on 4 vCPUs (AMD EPYC)."]}}